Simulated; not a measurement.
{"formula": "Ba2Te3", "space_group": "I4_1/amd", "property": "optical response and colour of a metal", "method": {"name": "r²SCAN+rVV10", "program": "dft", "known_error": "In our tests on 21 metals, its reflectance near 633 nm missed the measured one by 4 percentage points in the median, but by 19 to 28 in copper, TiN and AuAl₂, and in an earlier test by 38 in VN."}, "notes": ["The spectrum is that of independent particles, without local fields or spin–orbit coupling. The free electrons' damping isn't calculated, but taken as 0.1 eV. The transitions between bands are smeared by 0.1 eV, and their lifetimes, which would smooth peaks and dips, are left out.", "A reflectance is a flat surface's at normal incidence, and the colour is that of its mirror reflection in daylight. They and ε are means over polarisations. The film is free-standing and has that mean ε, and the sunlight is AM1.5G. The sphere is far smaller than the wavelength, and a value for a range is a mean over photon energy. The dip is the lowest clear local minimum from 390 to 750 nm, and its place is only rough.", "The lowest plasmon is taken as the first energy at which ε₁ rises through zero with an ε₂ under 2, or under 5 if that zero is sharp. The strongest peak of energy loss can lie far higher."], "caution": "The crystal's structure or ground state is in some doubt; see the notes after the results.", "structure": {"origin_choice": 2, "cell": {"a": 6.44, "c": 17.974}, "sites": [["Ba", "8e", 0, 0.25, 0.0721], ["Te", "4a", 0, 0.75, 0.125], ["Te", "8d", 0, 0, 0.5]], "relaxed_in": "r²SCAN+rVV10", "starting_structure": "a calculated one from the Alexandria database"}, "values": {"unscreened_plasma_energy_of_free_electrons_eV": 3.12, "least_unscreened_plasma_energy_over_polarisations_eV": 0.66, "polarisation_of_plasmon_and_onset": "across c", "lowest_plasmon_eV": 1.98, "interband_onset_eV": null, "width_of_clear_window_above_plasmon_eV": 1.04, "reflectance_percent": {"450 nm": 17, "550 nm": 8, "633 nm": 22, "650 nm": 32}, "permittivity_at_633_nm": {"ε1": 1.9, "ε2": 0.72}, "dip_in_reflectance": {"wavelength_nm": 580, "reflectance_percent": 8}, "interband_ε2": {"0.5 eV": 19, "0.75 eV": 7.8, "1 eV": 3.3, "1.25 eV": 1.7, "1.5 eV": 1.0, "2 eV": 0.58, "3 eV": 0.67, "5 eV": 9.5}, "colour_CIELAB": {"L*": 39, "a*": 20, "b*": -16, "C*": 26}, "sunlight_absorbed_by_an_opaque_piece_percent": 58, "daylight_through_a_10_nm_film_percent": 92, "width_of_hyperbolic_range_eV": 1.03, "absorption_of_a_small_sphere_in_water_um2_per_um3": {"400 to 700 nm": 5.1, "700 to 1350 nm": 25}, "mean_interband_ε2_from_800_to_2500_nm": 5.1}, "ground_state": {"method": "r²SCAN+rVV10", "program": "dft", "energy_above_hull_meV_per_atom": 78, "magnetic_order": "none"}, "notes_on_the_results": {"notes": ["The free electrons' plasma energy is 3.12 eV (3.8 across c and 0.7 along c). The plasmon is given for light polarised across c, where the crystal conducts best. With the transitions between bands, the lowest plasmon lies at 1.98 eV, where that polarisation's ε₁ rises through zero and ε₂, with the free electrons' part, is 0.76. By axis, the lowest plasmons are: 1.98 eV across c and none under 8 eV (a zero at 0.54 eV is too damped) along c.", "Up to 8 eV, the mean ε₂ of the transitions between bands has a local peak of 10 at 5.5 eV. For light polarised across c, the ε₂ of the transitions between bands is already over 1 at 0.3 eV, the lowest energy that is looked at, so no onset is given. But it falls under 1 higher up. Counting only energies below 5 eV, it stays there longest from 1.58 eV, and that stretch ends at 3.03 eV. It stays under 1 from the plasmon up to 3.03 eV, which is a clear window of 1.04 eV.", "At 633 nm, by axis, ε is −0.18 + 0.77i across c and 6.2 + 0.62i along c. Depending on the polarisation, it reflects 24% across c and 18% along c, a contrast of 5 points by the unrounded values.", "Between 0.5 and 5 eV, a small sphere of it in water absorbs with its most prominent peak at 1.64 eV, where its cross-section for each volume is 96 μm² per μm³ and ε is −3.5 + 1.2i for the polarisation that absorbs most. The sphere's plasmon needs ε₁ near −3.5 and a small ε₂.", "From 0.85 eV to 1.88 eV the crystal is hyperbolic: ε₁ is negative for one polarisation and positive for another, and in both larger in size than ε₂. The loss matters least at 1.12 eV, where ε is −15 + 3.8i across c and 4.4 + 0.97i along c. Its lower end is set by the positive ε₁, and just beyond it ε is 2.8 + 2.9i along c. Its upper end is set by the negative ε₁, and just beyond it ε is −0.77 + 0.83i across c.", "The remaining notes are on the crystal's structure and ground state.", "Another structure of this formula, one from Alexandria in space group P-1, lies 5 meV per atom below the crystal."]}, "run_times": {"this_property": ["r²SCAN+rVV10 single point with independent-particle optics (10 atoms, 200 k-points, 100-point k-mesh for the optics, 188 bands, k·p interpolation between the k-points): 2.9 min on 4 vCPUs (Intel Xeon)."]}}